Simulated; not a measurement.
{"subject": "Diffusion of Ag along the Σ13 (510)[001] symmetric tilt boundary of Cu (fcc)", "series": ["Solutes and the host's own atoms diffusing along the Σ13 (510)[001] symmetric tilt boundary of Cu (fcc), in which the moving element changes", "Diffusion of Ag along grain boundaries of Cu (fcc), in which the boundary changes", "Diffusion of Ag along the Σ13 (510)[001] symmetric tilt boundary of metals, in which the host changes"], "method": "Plane-wave PAW r²SCAN, at a cutoff of 450 eV, with no spin–orbit coupling, zero-point energy, tunnelling or entropy. The periodic cell has 204 sites and one defect, 9.1 Å from its images. Its size is fixed, as are the atoms at its second boundary, 12.1 Å away. The perfect crystal's cell has 108 sites, and meshes that are about as dense. A learned potential proposed the defect's forms and the hops between them, some of several atoms at once, within about 4.5 Å of the boundary. An optimiser of ours then relaxed on r²SCAN's forces the forms that might be lowest, and the forms and saddles of the lowest routes, aiming at 0.03 eV/Å, on 4 k-points and with a Gaussian smearing of 0.25 eV. Those runs had no spin. It passed by those of the host's hops that the potential, corrected by the case's DFT results, put about 0.3 eV or more under their route's top. For some lesser hop it found only a path that stays under the route's top, and no saddle. Hops in which atoms pass from site to site in a ring round the cell were left out. Each relaxed hop was traced from end to end, in steps that move no atom by more than about 1 Å, so a short one may have no points but its ends and its top. No frequencies were calculated. Each energy is a single point on 25 k-points, with a search for lower electronic states, extrapolated from a smearing of 0.15 eV. There the program solves a few k-points and interpolates to the rest, and the search's trials take a coarser mesh. The other methods are such single points on r²SCAN's deciding structures, on 25 k-points, scaled to their own volume of Cu: PBEsol (360 eV, lengths × 0.9964) and RPBE (360 eV, lengths × 1.0269). Lengths, charges and moments are r²SCAN's. A route is a chain of hops that carries Ag on without end, at least partly along the named direction, and its migration barrier is its highest point over that defect's lowest form. A guest and its vacancy or extra atom travel together, within about half the cell's width, so routes on which they part are left out. Each activation energy counts from the lowest state in its own cell, so where the boundary binds the mover it can have a higher one than the crystal and still carry more. An activation energy adds the cost of forming that defect from the lowest state of Ag in the same cell, with the host's atoms taken from or given to the perfect crystal.", "known_errors": "In random cases without a gap, a second search, twice as hard and on another potential, changed the easiest direction's value by 0.03 eV on average (2% of the mean value), and by over 0.1 eV in 4 of 32, and the other direction's by 0.02 eV on average (1% of the mean value), and by over 0.1 eV in 3 of 32. In tests, mostly of metals' grain boundaries, a new search in a cell of about twice the area changed the easiest direction's value by 0.15 eV on average (8% of the mean value), and by over 0.1 eV in 7 of 12, and the other direction's by 0.13 eV on average (6% of the mean value), and by over 0.1 eV in 3 of 11. One ordered boundary or interface at 0 K isn't a real one, which is more disordered and has many routes.", "lab_check": "This sort missed its lab check, of activation energies in metals. Differences between guests in one metal were off by 0.41 eV, or 148% of their measured size. Differences between metals' self-diffusion were off by 0.50 eV, or 54% of their measured size. Most guests' measurements are of the triple product, which includes segregation, and were compared with the route's top over the guest in the perfect crystal. The median of three of our higher-energy boundaries stood for a polycrystal. Each was taken in its easiest direction, though a real polycrystal needs the harder ones too.", "clean_boundary": {"method": "r²SCAN", "crystal": "fcc", "sigma": 13, "disorientation_deg": 22.62, "energy_J_m2": 0.942, "excess_volume_A": 0.22, "work_of_separation_J_m2": 2.78, "roomiest_hole_radius_A": 2.04, "roomiest_hole_radius_in_the_bulk_A": 1.79, "repeat_in_coincidence_cells": 1, "found_by": "A search of 1,031 trials on interatomic potentials, ranked by the learned PET-MAD, varied the grains' slide, the boundary's number of atoms and its repeat, at the crystal's composition. r²SCAN relaxed the lowest candidates, and this is the lowest of those that ended soundly, or the simplest that ties with it. Another form lies within 3% of its energy."}, "doubts": ["Some of these results are doubtful; see the notes after them."], "in_the_perfect_crystal": [{"defect": "Ag on a site", "searched": {"PET-MAD": {"starts": 5, "forms": 1}, "r²SCAN": {"forms": 1}}, "forms": [{"form": "A", "Ag": {"neighbours_A": {"Cu": [2.59, 2.59, 2.59, 2.59, 2.59, 2.59, 2.59, 2.59, 2.59, 2.59, 2.59, 2.59]}, "next_atom_beyond_those_A": 3.57, "Voronoi_volume_A3": 12.3, "from_the_nearest_Cu_site_A": 0.0, "Bader_charge_e": -0.17}, "over_the_lowest_form_eV": {"r²SCAN": 0.0}}], "lowest_form_over_the_lowest_state_of_Ag_here_eV": {"r²SCAN": 0.0, "PBEsol": 0.0, "RPBE": 0.0}}, {"defect": "Ag in place of Cu, with one Cu vacancy", "searched": {"PET-MAD": {"starts": 20, "forms": 6, "paths": 13}, "r²SCAN": {"forms": 2, "paths": 2, "further_tops_looked_at": 1}}, "forms": [{"form": "A", "Ag": {"neighbours_A": {"Cu": [2.55, 2.55, 2.55, 2.55, 2.59, 2.59, 2.63, 2.64, 2.64, 2.64, 2.69]}, "next_atom_beyond_those_A": 3.43, "Voronoi_volume_A3": 13.5, "from_the_nearest_Cu_site_A": 0.14, "Bader_charge_e": -0.15}, "emptiest_Cu_site_before_it_was_emptied": {"neighbours_A": {"Cu": [2.53, 2.53, 2.53, 2.53, 2.53, 2.53, 2.53, 2.53, 2.53, 2.53, 2.53, 2.53]}, "next_atom_beyond_those_A": 3.58, "Voronoi_volume_A3": 11.4}, "nearest_atom_to_that_site_now_A": 2.38, "Ag_to_that_A": 2.38, "over_the_lowest_form_eV": {"r²SCAN": 0.0}}, {"form": "B", "Ag": {"neighbours_A": {"Cu": [2.58, 2.59, 2.59, 2.59, 2.59, 2.59, 2.6, 2.6, 2.6, 2.6, 2.6, 2.6]}, "next_atom_beyond_those_A": 3.56, "Voronoi_volume_A3": 12.3, "from_the_nearest_Cu_site_A": 0.02, "Bader_charge_e": -0.17}, "emptiest_Cu_site_before_it_was_emptied": {"neighbours_A": {"Cu": [2.53, 2.53, 2.53, 2.53, 2.53, 2.53, 2.53, 2.53, 2.53, 2.53, 2.53, 2.53]}, "next_atom_beyond_those_A": 3.58, "Voronoi_volume_A3": 11.4}, "nearest_atom_to_that_site_now_A": 2.45, "Ag_to_that_A": 4.36, "over_the_lowest_form_eV": {"r²SCAN": 0.15}}], "lowest_form_over_the_lowest_state_of_Ag_here_eV": {"r²SCAN": 1.0, "PBEsol": 1.11, "RPBE": 0.87}, "main_hops": [{"hop": 1, "between_forms": ["A", "A"], "atoms_that_move_A": [["Ag", 2.24]], "Ag_at_the_top": {"neighbours_A": {"Cu": [2.44, 2.44, 2.44, 2.44, 2.77, 2.77, 2.77, 2.77]}, "next_atom_beyond_those_A": 3.3, "Voronoi_volume_A3": 15.3, "Bader_charge_e": -0.05}, "top_over_its_two_ends_eV": {"r²SCAN": [0.63, 0.63]}, "top_over_the_lowest_form_eV": {"r²SCAN": 0.63}}, {"hop": 2, "between_forms": ["A", "B"], "atoms_that_move_A": [["Cu", 2.43]], "Cu_at_the_top": {"neighbours_A": {"Cu": [2.34, 2.34, 2.34, 2.34]}, "next_atom_beyond_those_A": 2.72, "Voronoi_volume_A3": 14.4, "Bader_charge_e": 0.08}, "top_over_its_two_ends_eV": {"r²SCAN": [0.8, 0.65]}, "top_over_the_lowest_form_eV": {"r²SCAN": 0.8}}], "lowest_route_in_any_direction": {"hops_in_a_repeat": 7, "repeat_A": 2.53, "highest_hop": 2, "migration_barrier_eV": {"r²SCAN": 0.8, "PBEsol": 0.81, "RPBE": 0.69}}}, {"defect": "Ag as an interstitial, or on a site beside an interstitial Cu atom", "not_calculated": "The learned potential put this defect's forms, and any routes that it found, over 1 eV above another's."}], "at_the_boundary": [{"defect": "Ag on a site", "searched": {"PET-MAD": {"starts": 31, "forms": 15}, "r²SCAN": {"forms": 1}}, "forms": [{"form": "A", "Ag": {"height_A": 0.0, "neighbours_A": {"Cu": [2.66, 2.66, 2.7, 2.7, 2.7, 2.7, 2.88, 2.88, 2.93, 2.93, 2.94, 2.94, 2.99, 2.99]}, "next_atom_beyond_those_A": 3.58, "Voronoi_volume_A3": 15.4, "from_the_nearest_Cu_site_A": 0.01, "Bader_charge_e": -0.02}, "over_the_lowest_form_eV": {"r²SCAN": 0.0}}], "lowest_form_over_the_lowest_state_of_Ag_here_eV": {"r²SCAN": 0.0, "PBEsol": 0.0, "RPBE": 0.0}}, {"defect": "Ag in place of Cu, with one Cu vacancy", "searched": {"PET-MAD": {"starts": 292, "forms": 260, "paths": 392}, "r²SCAN": {"forms": 29, "paths": 18, "further_tops_looked_at": 5}}, "forms": [{"form": "A", "Ag": {"height_A": 0.0, "neighbours_A": {"Cu": [2.66, 2.66, 2.7, 2.71, 2.71, 2.71, 2.88, 2.88, 2.94, 2.94, 2.94, 2.95, 2.95, 2.96]}, "next_atom_beyond_those_A": 3.6, "Voronoi_volume_A3": 15.4, "from_the_nearest_Cu_site_A": 0.04, "Bader_charge_e": -0.02}, "emptiest_Cu_site_before_it_was_emptied": {"height_A": 0.0, "neighbours_A": {"Cu": [2.37, 2.37, 2.37, 2.37, 2.38, 2.38, 2.41, 2.41, 2.51, 2.51]}, "next_atom_beyond_those_A": 3.21, "Voronoi_volume_A3": 10.6}, "nearest_atom_to_that_site_now_A": 2.15, "Ag_to_that_A": 6.48, "over_the_lowest_form_eV": {"r²SCAN": 0.0}}, {"form": "B", "Ag": {"height_A": 0.0, "neighbours_A": {"Cu": [2.65, 2.66, 2.69, 2.69, 2.69, 2.7, 2.88, 2.88, 2.91, 2.91, 2.93, 2.93, 2.98, 2.98]}, "next_atom_beyond_those_A": 3.55, "Voronoi_volume_A3": 15.2, "from_the_nearest_Cu_site_A": 0.02, "Bader_charge_e": -0.03}, "emptiest_Cu_site_before_it_was_emptied": {"height_A": 0.0, "neighbours_A": {"Cu": [2.37, 2.37, 2.37, 2.37, 2.38, 2.38, 2.41, 2.41, 2.51, 2.51]}, "next_atom_beyond_those_A": 3.21, "Voronoi_volume_A3": 10.6}, "nearest_atom_to_that_site_now_A": 2.17, "Ag_to_that_A": 4.07, "over_the_lowest_form_eV": {"r²SCAN": 0.03}}, {"form": "C", "Ag": {"height_A": 0.05, "neighbours_A": {"Cu": [2.6, 2.61, 2.67, 2.67, 2.67, 2.68, 2.69, 2.69, 2.7, 2.71, 2.82, 2.83, 3.13]}, "next_atom_beyond_those_A": 3.57, "Voronoi_volume_A3": 13.8, "from_the_nearest_Cu_site_A": 0.17, "Bader_charge_e": -0.15}, "emptiest_Cu_site_before_it_was_emptied": {"height_A": 1.16, "neighbours_A": {"Cu": [2.31, 2.36, 2.41, 2.42, 2.42, 2.5, 2.56, 2.56, 2.65, 2.65]}, "next_atom_beyond_those_A": 3.36, "Voronoi_volume_A3": 11.9}, "nearest_atom_to_that_site_now_A": 1.99, "Ag_to_that_A": 3.47, "over_the_lowest_form_eV": {"r²SCAN": 0.69}}, {"form": "D", "Ag": {"height_A": 0.0, "neighbours_A": {"Cu": [2.65, 2.69, 2.69, 2.82, 2.82, 2.83, 2.83, 2.86, 2.87, 2.98, 2.98, 3.05, 3.05]}, "next_atom_beyond_those_A": 3.43, "Voronoi_volume_A3": 16.9, "from_the_nearest_Cu_site_A": 0.16, "Bader_charge_e": -0.01}, "emptiest_Cu_site_before_it_was_emptied": {"height_A": 0.0, "neighbours_A": {"Cu": [2.56, 2.56, 2.56, 2.56, 2.6, 2.6, 2.62, 2.62, 2.62, 2.62, 2.67, 2.67]}, "next_atom_beyond_those_A": 3.58, "Voronoi_volume_A3": 12.6}, "nearest_atom_to_that_site_now_A": 2.4, "Ag_to_that_A": 2.4, "over_the_lowest_form_eV": {"r²SCAN": 0.87}}, {"form": "E", "Ag": {"height_A": 0.0, "neighbours_A": {"Cu": [2.64, 2.65, 2.65, 2.69, 2.69, 2.7, 2.77, 2.77, 2.83, 2.91, 2.91]}, "next_atom_beyond_those_A": 3.29, "Voronoi_volume_A3": 16.4, "from_the_nearest_Cu_site_A": 0.3, "Bader_charge_e": -0.07}, "emptiest_Cu_site_before_it_was_emptied": {"height_A": 0.0, "neighbours_A": {"Cu": [2.56, 2.56, 2.65, 2.65, 2.65, 2.65, 2.84, 2.84, 2.92, 2.92, 2.92, 2.92, 3.0, 3.0]}, "next_atom_beyond_those_A": 3.58, "Voronoi_volume_A3": 14.6}, "nearest_atom_to_that_site_now_A": 2.28, "Ag_to_that_A": 2.28, "over_the_lowest_form_eV": {"r²SCAN": 0.99}}, {"form": "F", "Ag": {"height_A": 3.47, "neighbours_A": {"Cu": [2.51, 2.54, 2.56, 2.57, 2.61, 2.63, 2.64, 2.67, 2.69, 2.73, 2.78]}, "next_atom_beyond_those_A": 3.19, "Voronoi_volume_A3": 13.9, "from_the_nearest_Cu_site_A": 0.21, "Bader_charge_e": -0.13}, "emptiest_Cu_site_before_it_was_emptied": {"height_A": 3.81, "neighbours_A": {"Cu": [2.44, 2.46, 2.46, 2.51, 2.51, 2.52, 2.52, 2.55, 2.55, 2.55, 2.64, 2.64]}, "next_atom_beyond_those_A": 3.46, "Voronoi_volume_A3": 11.4}, "nearest_atom_to_that_site_now_A": 2.31, "Ag_to_that_A": 2.31, "over_the_lowest_form_eV": {"r²SCAN": 1.46}}, {"form": "G", "Ag": {"height_A": 3.78, "neighbours_A": {"Cu": [2.47, 2.53, 2.55, 2.58, 2.59, 2.63, 2.63, 2.63, 2.66, 2.67, 2.76]}, "next_atom_beyond_those_A": 3.39, "Voronoi_volume_A3": 13.7, "from_the_nearest_Cu_site_A": 0.16, "Bader_charge_e": -0.15}, "emptiest_Cu_site_before_it_was_emptied": {"height_A": 3.49, "neighbours_A": {"Cu": [2.49, 2.5, 2.51, 2.51, 2.51, 2.51, 2.52, 2.52, 2.57, 2.57, 2.57, 2.65]}, "next_atom_beyond_those_A": 3.45, "Voronoi_volume_A3": 11.5}, "nearest_atom_to_that_site_now_A": 2.35, "Ag_to_that_A": 2.35, "over_the_lowest_form_eV": {"r²SCAN": 1.55}}], "lowest_form_over_the_lowest_state_of_Ag_here_eV": {"r²SCAN": 0.3, "PBEsol": 0.32, "RPBE": 0.25}, "main_hops": [{"hop": 1, "between_forms": ["D", "E"], "atoms_that_move_A": [["Ag", 2.12]], "Ag_at_the_top": {"height_A": 0.0, "neighbours_A": {"Cu": [2.6, 2.6, 2.63, 2.63, 2.74, 2.81, 2.81, 2.89, 2.93]}, "next_atom_beyond_those_A": 3.34, "Voronoi_volume_A3": 17.7, "Bader_charge_e": -0.03}, "top_over_its_two_ends_eV": {"r²SCAN": [0.24, 0.12]}, "top_over_the_lowest_form_eV": {"r²SCAN": 1.11}}, {"hop": 2, "between_forms": ["C", "E"], "atoms_that_move_A": [["Cu", 2.67]], "Cu_at_the_top": {"height_A": 0.81, "neighbours_A": {"Cu": [2.29, 2.35, 2.41, 2.51, 2.55, 2.77, 2.88]}, "next_atom_beyond_those_A": 2.98, "Voronoi_volume_A3": 15.6, "Bader_charge_e": 0.07}, "top_over_its_two_ends_eV": {"r²SCAN": [0.58, 0.28]}, "top_over_the_lowest_form_eV": {"r²SCAN": 1.27}}, {"hop": 3, "between_forms": ["one that isn't listed", "one that isn't listed"], "atoms_that_move_A": [["Cu", 2.39], ["Cu", 2.08]], "Cu_at_the_top": {"height_A": 3.07, "neighbours_A": {"Cu": [2.3, 2.3, 2.39, 2.39, 2.44, 2.52, 2.74], "Ag": [2.63]}, "next_atom_beyond_those_A": 2.96, "Voronoi_volume_A3": 13.1, "Bader_charge_e": 0.01}, "top_over_the_lowest_form_eV": {"r²SCAN": 1.86}}, {"hop": 4, "between_forms": ["F", "one that isn't listed"], "atoms_that_move_A": [["Cu", 2.33], ["Cu", 2.02]], "Cu_at_the_top": {"height_A": 2.91, "neighbours_A": {"Cu": [2.33, 2.34, 2.34, 2.35, 2.47, 2.58, 2.64]}, "next_atom_beyond_those_A": 2.92, "Voronoi_volume_A3": 13.2, "Bader_charge_e": 0.01}, "top_over_the_lowest_form_eV": {"r²SCAN": 1.87}}, {"hop": 5, "between_forms": ["F", "G"], "atoms_that_move_A": [["Ag", 2.15]], "Ag_at_the_top": {"height_A": 3.59, "neighbours_A": {"Cu": [2.4, 2.45, 2.5, 2.57, 2.6, 2.75, 2.77, 2.96]}, "next_atom_beyond_those_A": 3.07, "Voronoi_volume_A3": 15.3, "Bader_charge_e": -0.06}, "top_over_its_two_ends_eV": {"r²SCAN": [0.52, 0.43]}, "top_over_the_lowest_form_eV": {"r²SCAN": 1.98}}], "lowest_route_along_[001]": {"hops_in_a_repeat": 10, "repeat_A": {"[001]": 3.58, "[1-50]": 0.0}, "highest_hop": 2, "migration_barrier_eV": {"r²SCAN": 1.27, "PBEsol": 1.37, "RPBE": 1.08}}, "lowest_route_along_[1-50]": {"hops_in_a_repeat": 30, "repeat_A": {"[001]": 0.0, "[1-50]": 9.12}, "highest_hop": 5, "migration_barrier_eV": {"r²SCAN": 1.98, "PBEsol": 2.08, "RPBE": 1.71}}}, {"defect": "Ag as an interstitial, or on a site beside an interstitial Cu atom", "searched": {"PET-MAD": {"starts": 174, "forms": 101, "paths": 2223}, "r²SCAN": {"forms": 37, "paths": 22, "further_tops_looked_at": 14}}, "forms": [{"form": "A", "Ag": {"height_A": 0.0, "neighbours_A": {"Cu": [2.61, 2.67, 2.67, 2.68, 2.69, 2.71, 2.86, 2.88, 2.89, 2.89, 2.96, 2.98, 3.06, 3.08]}, "next_atom_beyond_those_A": 3.39, "Voronoi_volume_A3": 15.2, "from_the_nearest_Cu_site_A": 0.11, "Bader_charge_e": -0.03}, "Cu_atom_farthest_off_a_site": {"height_A": 0.04, "neighbours_A": {"Cu": [2.3, 2.34, 2.34, 2.35, 2.35, 2.35, 2.37, 2.49, 2.58, 2.67, 2.76]}, "next_atom_beyond_those_A": 3.63, "Voronoi_volume_A3": 10.4, "from_the_nearest_Cu_site_A": 1.83}, "Ag_to_that_A": 4.18, "host_atoms_well_off_their_sites": 1, "over_the_lowest_form_eV": {"r²SCAN": 0.0}}, {"form": "B", "Ag": {"height_A": 0.0, "neighbours_A": {"Cu": [2.41, 2.51, 2.51, 2.68, 2.68, 2.91, 2.92, 2.92, 2.92, 3.05, 3.05, 3.05, 3.05, 3.11, 3.11, 3.18]}, "next_atom_beyond_those_A": 3.69, "Voronoi_volume_A3": 14.7, "from_the_nearest_Cu_site_A": 0.43, "Bader_charge_e": -0.05}, "Cu_atom_farthest_off_a_site": {"height_A": 0.0, "neighbours_A": {"Cu": [2.31, 2.31, 2.37, 2.37, 2.38, 2.38, 2.45, 2.46, 2.74, 2.75], "Ag": [2.41]}, "next_atom_beyond_those_A": 3.52, "Voronoi_volume_A3": 10.4, "from_the_nearest_Cu_site_A": 1.98}, "Ag_to_that_A": 2.41, "host_atoms_well_off_their_sites": 1, "over_the_lowest_form_eV": {"r²SCAN": 0.29}}, {"form": "C", "Ag": {"height_A": 0.04, "neighbours_A": {"Cu": [2.55, 2.64, 2.64, 2.66, 2.67, 2.68, 2.7, 2.7, 2.73, 2.77, 2.85, 2.87]}, "next_atom_beyond_those_A": 3.36, "Voronoi_volume_A3": 14.1, "from_the_nearest_Cu_site_A": 0.16, "Bader_charge_e": -0.12}, "Cu_atom_farthest_off_a_site": {"height_A": 0.15, "neighbours_A": {"Cu": [2.29, 2.31, 2.35, 2.36, 2.37, 2.39, 2.41, 2.49, 2.52, 2.57, 2.94]}, "next_atom_beyond_those_A": 3.61, "Voronoi_volume_A3": 10.6, "from_the_nearest_Cu_site_A": 1.86}, "Ag_to_that_A": 4.03, "host_atoms_well_off_their_sites": 1, "over_the_lowest_form_eV": {"r²SCAN": 0.35}}, {"form": "D", "Ag": {"height_A": 1.78, "neighbours_A": {"Cu": [2.51, 2.51, 2.56, 2.57, 2.58, 2.59, 2.62, 2.65, 2.7, 2.73, 2.79, 2.83, 3.08]}, "next_atom_beyond_those_A": 3.47, "Voronoi_volume_A3": 12.8, "from_the_nearest_Cu_site_A": 0.22, "Bader_charge_e": -0.15}, "Cu_atom_farthest_off_a_site": {"height_A": 0.3, "neighbours_A": {"Cu": [2.31, 2.31, 2.32, 2.35, 2.45, 2.46, 2.48, 2.49, 2.52, 2.69]}, "next_atom_beyond_those_A": 3.03, "Voronoi_volume_A3": 11.1, "from_the_nearest_Cu_site_A": 1.75}, "Ag_to_that_A": 4.47, "host_atoms_well_off_their_sites": 4, "over_the_lowest_form_eV": {"r²SCAN": 1.69}}, {"form": "E", "Ag": {"height_A": 1.81, "neighbours_A": {"Cu": [2.49, 2.5, 2.6, 2.61, 2.69, 2.7, 2.72, 2.76, 2.76, 2.83, 2.95]}, "next_atom_beyond_those_A": 3.33, "Voronoi_volume_A3": 14.8, "from_the_nearest_Cu_site_A": 0.18, "Bader_charge_e": -0.12}, "Cu_atom_farthest_off_a_site": {"height_A": 0.25, "neighbours_A": {"Cu": [2.32, 2.33, 2.33, 2.37, 2.39, 2.41, 2.43, 2.48, 2.5, 2.65]}, "next_atom_beyond_those_A": 3.09, "Voronoi_volume_A3": 10.9, "from_the_nearest_Cu_site_A": 1.82}, "Ag_to_that_A": 4.23, "host_atoms_well_off_their_sites": 3, "over_the_lowest_form_eV": {"r²SCAN": 1.97}}], "lowest_form_over_the_lowest_state_of_Ag_here_eV": {"r²SCAN": 0.26, "PBEsol": 0.27, "RPBE": 0.24}, "main_hops": [{"hop": 1, "between_forms": ["B", "C"], "atoms_that_move_A": [["Cu", 2.5], ["Ag", 2.13], ["Cu", 1.96], ["Cu", 1.93]], "Ag_at_the_top": {"height_A": 0.01, "neighbours_A": {"Cu": [2.57, 2.58, 2.59, 2.62, 2.63, 2.64, 2.78, 2.79, 2.95, 2.97]}, "next_atom_beyond_those_A": 3.41, "Voronoi_volume_A3": 15.6, "Bader_charge_e": -0.07}, "top_over_its_two_ends_eV": {"r²SCAN": [0.74, 0.67]}, "top_over_the_lowest_form_eV": {"r²SCAN": 1.02}}, {"hop": 2, "between_forms": ["one that isn't listed", "one that isn't listed"], "atoms_that_move_A": [["Cu", 2.53]], "Cu_at_the_top": {"height_A": 0.84, "neighbours_A": {"Cu": [2.27, 2.31, 2.36, 2.39, 2.42, 2.56, 2.63, 2.67, 2.69, 2.74]}, "next_atom_beyond_those_A": 3.1, "Voronoi_volume_A3": 11.9, "Bader_charge_e": -0.02}, "top_over_the_lowest_form_eV": {"r²SCAN": 2.19}}, {"hop": 3, "between_forms": ["one that isn't listed", "one that isn't listed"], "atoms_that_move_A": [["Cu", 2.43], ["Ag", 2.21], ["Cu", 2.19], ["Cu", 1.48]], "Ag_at_the_top": {"height_A": 0.64, "neighbours_A": {"Cu": [2.43, 2.47, 2.49, 2.53, 2.61, 2.8, 2.81, 2.83, 2.86, 3.04, 3.05]}, "next_atom_beyond_those_A": 3.16, "Voronoi_volume_A3": 14.7, "Bader_charge_e": -0.07}, "top_over_the_lowest_form_eV": {"r²SCAN": 2.23}}, {"hop": 4, "between_forms": ["D", "E"], "atoms_that_move_A": [["Ag", 2.16], ["Cu", 2.06], ["Cu", 1.4]], "Ag_at_the_top": {"height_A": 1.79, "neighbours_A": {"Cu": [2.43, 2.49, 2.55, 2.56, 2.57, 2.7, 2.71, 2.72, 2.75]}, "next_atom_beyond_those_A": 3.2, "Voronoi_volume_A3": 14.6, "Bader_charge_e": -0.1}, "top_over_its_two_ends_eV": {"r²SCAN": [0.57, 0.28]}, "top_over_the_lowest_form_eV": {"r²SCAN": 2.26}}], "lowest_route_along_[001]": {"hops_in_a_repeat": 3, "repeat_A": {"[001]": 3.58, "[1-50]": 0.0}, "highest_hop": 1, "migration_barrier_eV": {"r²SCAN": 1.02, "PBEsol": 1.09, "RPBE": 0.88}}, "lowest_route_along_[1-50]": {"hops_in_a_repeat": 16, "repeat_A": {"[001]": 3.58, "[1-50]": 9.12}, "highest_hop": 4, "migration_barrier_eV": {"r²SCAN": 2.26, "PBEsol": 2.37, "RPBE": 1.94}}}], "result": {"in the perfect crystal": {"carried_in_r²SCAN_by": "Ag in place of Cu, with one Cu vacancy", "activation_energy_eV": {"r²SCAN": 1.8, "PBEsol": 1.92, "RPBE": 1.56}}, "along [001]": {"carried_in_r²SCAN_by": "Ag as an interstitial, or on a site beside an interstitial Cu atom", "activation_energy_eV": {"r²SCAN": 1.28, "PBEsol": 1.36, "RPBE": 1.12}}, "along [1-50]": {"carried_in_r²SCAN_by": "Ag in place of Cu, with one Cu vacancy", "activation_energy_eV": {"r²SCAN": 2.28, "PBEsol": 2.39, "RPBE": 1.96}}, "segregation_energy_eV_negative_if_bound": {"r²SCAN": -0.89, "PBEsol": -0.86, "RPBE": -0.75}, "easiest_top_over_the_lowest_state_in_the_perfect_crystal_eV": {"r²SCAN": 0.39, "PBEsol": 0.5, "RPBE": 0.38}, "easiest_direction_less_the_perfect_crystal_eV": {"r²SCAN": -0.52, "PBEsol": -0.56, "RPBE": -0.43}, "agreement": "The methods agree on the sign. In r²SCAN, PBEsol and RPBE the activation energy is lower along the boundary. They span 0.13 eV, or 23% of the largest.", "with_the_segregation_energy_counted": {"about": "That difference plus the segregation energy is the change in the activation energy of the flux of Ag, while it's dilute and in equilibrium with the perfect crystal. A strongly bound one soon fills its sites, and then gains less.", "easiest_direction_less_the_perfect_crystal_eV": {"r²SCAN": -1.41, "PBEsol": -1.42, "RPBE": -1.18}, "agreement": "The methods agree on the sign. In r²SCAN, PBEsol and RPBE that flux has a lower activation energy along the boundary. They span 0.24 eV, or 17% of the largest."}, "log10_rates": {"about": "The common logarithm of (kT/h) exp(−E/kT), per second, with that activation energy as E. The prefactor is assumed, and entropies and correlation are left out, so it may be off by a few powers of ten.", "at_100_C": {"easiest direction": {"r²SCAN": -4.4, "PBEsol": -5.5, "RPBE": -2.2, "spread": 3.3}, "perfect crystal": {"r²SCAN": -11.4, "PBEsol": -13.0, "RPBE": -8.2, "spread": 4.8}}, "at_400_C": {"easiest direction": {"r²SCAN": 3.6, "PBEsol": 3.0, "RPBE": 4.8, "spread": 1.8}, "perfect crystal": {"r²SCAN": -0.3, "PBEsol": -1.2, "RPBE": 1.5, "spread": 2.7}}}}, "structures": {"of": "Ag as an interstitial, or on a site beside an interstitial Cu atom, at the boundary, relaxed in r²SCAN", "cell_A": [[10.727, 0.0, 0.0], [0.0, 9.1162, 0.0], [0.0, 0.0, 24.288]], "boundary_at_z_A": 12.14, "symbols": "Cu Cu Cu Cu Cu Cu Cu Cu Cu Cu Cu Cu Cu Cu Cu Cu Cu Cu Cu Cu Cu Cu Cu Cu Cu Cu Cu Cu Cu Cu Cu Cu Cu Cu Cu Cu Cu Cu Cu Cu Cu Cu Cu Cu Cu Cu Cu Cu Cu Cu Cu Cu Cu Cu Cu Cu Cu Cu Cu Cu Cu Cu Cu Cu Cu Cu Cu Cu Cu Cu Cu Cu Cu Cu Cu Cu Cu Cu Cu Cu Cu Cu Cu Cu Cu Cu Cu Cu Cu Cu Cu Cu Cu Cu Cu Cu Cu Cu Cu Cu Cu Cu Cu Cu Cu Cu Cu Cu Cu Cu Cu Cu Cu Cu Cu Cu Cu Cu Cu Cu Cu Cu Cu Cu Cu Cu Cu Cu Cu Cu Cu Cu Cu Cu Cu Cu Cu Cu Cu Cu Cu Cu Cu Cu Cu Cu Cu Cu Cu Cu Cu Cu Cu Cu Cu Cu Cu Cu Cu Cu Cu Cu Cu Cu Cu Cu Cu Cu Cu Cu Cu Cu Cu Cu Cu Cu Cu Cu Cu Cu Cu Cu Cu Cu Cu Cu Cu Cu Cu Cu Cu Cu Cu Cu Cu Cu Cu Cu Cu Cu Cu Cu Cu Cu Ag", "lowest_form_A": [[2.68, 0.61, 0.0], [0.89, 7.96, 0.0], [2.68, 6.13, 0.0], [0.89, 4.29, 0.0], [2.68, 2.72, 1.16], [0.89, 0.92, 1.52], [2.68, 8.12, 1.77], [0.89, 6.4, 1.9], [0.89, 6.4, 22.39], [2.68, 8.12, 22.52], [0.89, 0.92, 22.77], [2.68, 2.72, 23.13], [6.26, 0.61, 0.0], [4.47, 7.96, 0.0], [6.26, 6.13, 0.0], [4.47, 4.29, 0.0], [6.26, 2.72, 1.16], [4.47, 0.92, 1.52], [6.26, 8.12, 1.77], [4.47, 6.4, 1.9], [4.47, 6.4, 22.39], [6.26, 8.12, 22.52], [4.47, 0.92, 22.77], [6.26, 2.72, 23.13], [9.83, 0.61, 0.0], [8.04, 7.96, 0.0], [9.83, 6.13, 0.0], [8.04, 4.29, 0.0], [9.83, 2.72, 1.16], [8.04, 0.92, 1.52], [9.83, 8.12, 1.77], [8.04, 6.4, 1.9], [8.04, 6.4, 22.39], [9.83, 8.12, 22.52], [8.04, 0.92, 22.77], [9.83, 2.72, 23.13], [2.68, 4.81, 2.23], [0.9, 3.08, 2.73], [2.68, 1.21, 3.14], [0.89, 8.51, 3.48], [2.68, 6.78, 3.8], [0.89, 5.11, 4.1], [2.68, 3.38, 4.43], [0.9, 1.58, 4.81], [2.68, 8.9, 5.19], [0.89, 7.14, 5.58], [2.66, 5.41, 5.9], [0.9, 3.69, 6.21], [2.68, 1.94, 6.52], [0.9, 0.18, 6.9], [2.68, 7.51, 7.28], [0.88, 5.72, 7.72], [2.69, 3.98, 8.02], [0.91, 2.31, 8.3], [2.7, 0.57, 8.62], [0.93, 7.89, 8.96], [2.75, 6.03, 9.35], [0.91, 4.26, 9.89], [2.72, 2.66, 10.2], [0.93, 0.95, 10.34], [2.71, 8.19, 10.62], [1.03, 6.39, 10.94], [0.87, 8.49, 12.15], [2.71, 1.09, 12.15], [0.97, 2.82, 12.14], [1.06, 6.41, 13.38], [-0.95, 6.66, 12.19], [2.72, 8.2, 13.69], [0.92, 0.98, 13.94], [2.72, 2.67, 14.09], [0.92, 4.28, 14.4], [2.78, 6.04, 14.95], [0.93, 7.91, 15.34], [2.69, 0.59, 15.67], [0.91, 2.33, 15.98], [2.69, 3.99, 16.27], [0.89, 5.73, 16.56], [2.68, 7.52, 17.01], [0.9, 0.2, 17.39], [2.68, 1.96, 17.76], [0.9, 3.7, 18.08], [2.66, 5.42, 18.38], [0.89, 7.15, 18.7], [2.68, 8.91, 19.1], [0.9, 1.6, 19.48], [2.68, 3.38, 19.86], [0.89, 5.12, 20.19], [2.68, 6.78, 20.49], [0.89, 8.51, 20.81], [2.68, 1.21, 21.15], [0.89, 3.08, 21.56], [2.68, 4.81, 22.05], [6.26, 4.81, 2.24], [4.47, 3.08, 2.74], [6.26, 1.21, 3.14], [4.47, 8.51, 3.47], [6.26, 6.78, 3.8], [4.47, 5.11, 4.1], [6.26, 3.38, 4.43], [4.47, 1.58, 4.8], [6.26, 8.91, 5.18], [4.47, 7.15, 5.56], [6.27, 5.41, 5.9], [4.47, 3.67, 6.19], [6.26, 1.94, 6.51], [4.47, 0.19, 6.89], [6.26, 7.52, 7.26], [4.46, 5.71, 7.62], [6.26, 3.96, 8.0], [4.47, 2.3, 8.3], [6.26, 0.58, 8.6], [4.47, 7.89, 8.94], [6.22, 6.03, 9.26], [4.5, 4.28, 9.87], [6.25, 2.66, 10.21], [4.48, 0.94, 10.34], [6.26, 8.23, 10.58], [4.57, 6.41, 10.96], [4.5, 8.49, 12.15], [6.28, 1.09, 12.14], [4.52, 2.83, 12.14], [6.17, 4.7, 12.11], [4.59, 6.42, 13.32], [6.25, 8.25, 13.73], [4.48, 0.95, 13.95], [6.25, 2.67, 14.07], [4.51, 4.29, 14.42], [6.21, 6.05, 15.05], [4.48, 7.9, 15.36], [6.26, 0.6, 15.69], [4.47, 2.32, 15.98], [6.26, 3.98, 16.3], [4.46, 5.72, 16.69], [6.26, 7.54, 17.04], [4.47, 0.2, 17.4], [6.26, 1.95, 17.78], [4.47, 3.68, 18.1], [6.28, 5.42, 18.39], [4.47, 7.16, 18.73], [6.26, 8.92, 19.11], [4.47, 1.59, 19.49], [6.26, 3.39, 19.86], [4.47, 5.12, 20.19], [6.26, 6.78, 20.49], [4.47, 8.51, 20.82], [6.26, 1.22, 21.15], [4.47, 3.08, 21.55], [6.26, 4.81, 22.05], [9.83, 4.81, 2.23], [8.05, 3.08, 2.73], [9.84, 1.21, 3.15], [8.05, 8.51, 3.48], [9.84, 6.78, 3.8], [8.05, 5.11, 4.1], [9.84, 3.38, 4.43], [8.05, 1.58, 4.8], [9.84, 8.9, 5.21], [8.06, 7.14, 5.58], [9.84, 5.41, 5.92], [8.05, 3.68, 6.2], [9.84, 1.96, 6.52], [8.05, 0.18, 6.9], [9.84, 7.5, 7.33], [8.07, 5.71, 7.69], [9.84, 3.99, 8.04], [8.04, 2.31, 8.3], [9.84, 0.61, 8.57], [8.03, 7.87, 8.95], [9.8, 6.01, 9.51], [8.03, 4.25, 9.88], [9.84, 2.63, 10.17], [8.03, 0.96, 10.34], [9.83, 8.31, 10.5], [7.8, 6.34, 10.96], [8.07, 8.47, 12.15], [9.82, 1.16, 12.14], [7.96, 2.89, 12.14], [9.86, 4.36, 11.97], [7.74, 6.35, 13.33], [9.84, 8.35, 13.81], [8.04, 0.98, 13.94], [9.84, 2.7, 14.06], [8.02, 4.27, 14.4], [9.8, 6.04, 14.78], [8.03, 7.89, 15.34], [9.84, 0.64, 15.71], [8.05, 2.33, 15.98], [9.84, 4.01, 16.24], [8.07, 5.72, 16.6], [9.84, 7.52, 16.96], [8.05, 0.2, 17.4], [9.84, 1.98, 17.77], [8.06, 3.7, 18.09], [9.85, 5.42, 18.37], [8.06, 7.16, 18.71], [9.84, 8.91, 19.08], [8.05, 1.59, 19.49], [9.84, 3.39, 19.86], [8.05, 5.12, 20.19], [9.84, 6.78, 20.49], [8.05, 8.51, 20.81], [9.84, 1.21, 21.14], [8.05, 3.08, 21.55], [9.83, 4.81, 22.06], [2.78, 4.78, 12.14]], "top_of_the_easiest_route_A": [[2.68, 0.61, 0.0], [0.89, 7.96, 0.0], [2.68, 6.13, 0.0], [0.89, 4.29, 0.0], [2.68, 2.72, 1.16], [0.89, 0.92, 1.52], [2.68, 8.12, 1.77], [0.89, 6.4, 1.9], [0.89, 6.4, 22.39], [2.68, 8.12, 22.52], [0.89, 0.92, 22.77], [2.68, 2.72, 23.13], [6.26, 0.61, 0.0], [4.47, 7.96, 0.0], [6.26, 6.13, 0.0], [4.47, 4.29, 0.0], [6.26, 2.72, 1.16], [4.47, 0.92, 1.52], [6.26, 8.12, 1.77], [4.47, 6.4, 1.9], [4.47, 6.4, 22.39], [6.26, 8.12, 22.52], [4.47, 0.92, 22.77], [6.26, 2.72, 23.13], [9.83, 0.61, 0.0], [8.04, 7.96, 0.0], [9.83, 6.13, 0.0], [8.04, 4.29, 0.0], [9.83, 2.72, 1.16], [8.04, 0.92, 1.52], [9.83, 8.12, 1.77], [8.04, 6.4, 1.9], [8.04, 6.4, 22.39], [9.83, 8.12, 22.52], [8.04, 0.92, 22.77], [9.83, 2.72, 23.13], [2.68, 4.81, 2.23], [0.9, 3.08, 2.73], [2.68, 1.21, 3.14], [0.9, 8.51, 3.47], [2.68, 6.78, 3.79], [0.9, 5.11, 4.08], [2.68, 3.38, 4.42], [0.9, 1.59, 4.8], [2.68, 8.91, 5.19], [0.89, 7.15, 5.57], [2.66, 5.42, 5.88], [0.9, 3.7, 6.2], [2.68, 1.95, 6.52], [0.9, 0.18, 6.89], [2.69, 7.51, 7.29], [0.89, 5.76, 7.7], [2.7, 4.01, 7.98], [0.9, 2.3, 8.28], [2.69, 0.55, 8.6], [0.91, 7.89, 8.96], [2.8, 6.04, 9.42], [0.9, 4.29, 9.7], [2.72, 2.62, 10.06], [0.92, 0.96, 10.35], [2.7, 8.19, 10.61], [0.91, 6.33, 10.88], [0.86, 8.42, 12.15], [2.64, 1.13, 12.15], [-0.78, 4.25, 12.39], [2.9, 6.12, 12.14], [0.89, 6.3, 13.38], [2.7, 8.16, 13.68], [0.93, 0.92, 13.96], [2.72, 2.61, 14.23], [0.88, 4.26, 14.58], [2.78, 6.01, 14.86], [0.91, 7.86, 15.33], [2.7, 0.53, 15.69], [0.91, 2.27, 16.03], [2.7, 3.99, 16.31], [0.89, 5.73, 16.6], [2.69, 7.49, 17.0], [0.9, 0.16, 17.4], [2.69, 1.93, 17.78], [0.9, 3.68, 18.1], [2.67, 5.4, 18.41], [0.9, 7.14, 18.72], [2.68, 8.89, 19.1], [0.9, 1.58, 19.49], [2.68, 3.37, 19.87], [0.9, 5.1, 20.21], [2.68, 6.78, 20.5], [0.9, 8.51, 20.82], [2.68, 1.2, 21.15], [0.9, 3.08, 21.56], [2.68, 4.81, 22.06], [6.26, 4.81, 2.23], [4.47, 3.08, 2.73], [6.26, 1.22, 3.13], [4.47, 8.51, 3.47], [6.26, 6.78, 3.79], [4.47, 5.12, 4.09], [6.26, 3.38, 4.42], [4.46, 1.58, 4.79], [6.26, 8.92, 5.16], [4.46, 7.16, 5.55], [6.27, 5.42, 5.9], [4.47, 3.68, 6.17], [6.26, 1.95, 6.49], [4.47, 0.19, 6.88], [6.26, 7.57, 7.22], [4.45, 5.72, 7.6], [6.26, 3.95, 7.97], [4.48, 2.3, 8.28], [6.27, 0.63, 8.59], [4.5, 7.9, 8.95], [6.27, 6.06, 9.1], [4.51, 4.29, 9.85], [6.23, 2.67, 10.22], [4.45, 0.95, 10.36], [6.27, 8.35, 10.55], [4.91, 6.37, 10.95], [4.48, 8.43, 12.15], [6.22, 1.14, 12.15], [4.39, 2.92, 12.15], [6.24, 4.57, 12.16], [4.89, 6.36, 13.35], [6.28, 8.32, 13.73], [4.45, 0.94, 13.93], [6.24, 2.66, 14.08], [4.51, 4.28, 14.44], [6.28, 6.03, 15.17], [4.5, 7.87, 15.34], [6.26, 0.6, 15.7], [4.48, 2.29, 16.01], [6.27, 3.94, 16.32], [4.45, 5.7, 16.68], [6.26, 7.54, 17.07], [4.47, 0.18, 17.41], [6.26, 1.93, 17.8], [4.47, 3.67, 18.11], [6.26, 5.4, 18.39], [4.46, 7.14, 18.74], [6.26, 8.91, 19.13], [4.46, 1.57, 19.5], [6.26, 3.38, 19.87], [4.47, 5.11, 20.2], [6.26, 6.77, 20.5], [4.47, 8.51, 20.82], [6.26, 1.21, 21.16], [4.47, 3.08, 21.56], [6.26, 4.81, 22.06], [9.83, 4.81, 2.22], [8.05, 3.09, 2.73], [9.84, 1.21, 3.14], [8.05, 8.51, 3.47], [9.84, 6.78, 3.79], [8.05, 5.12, 4.09], [9.84, 3.38, 4.42], [8.06, 1.59, 4.79], [9.84, 8.91, 5.19], [8.06, 7.16, 5.56], [9.86, 5.42, 5.89], [8.06, 3.68, 6.18], [9.84, 1.96, 6.5], [8.06, 0.21, 6.88], [9.84, 7.52, 7.3], [8.09, 5.72, 7.61], [9.82, 4.0, 8.01], [8.06, 2.32, 8.3], [9.84, 0.62, 8.59], [8.03, 7.91, 8.94], [9.72, 6.05, 9.46], [8.01, 4.27, 9.89], [9.86, 2.71, 10.21], [8.07, 1.01, 10.36], [9.83, 8.33, 10.52], [7.63, 6.37, 10.96], [8.06, 8.49, 12.14], [9.91, 1.2, 12.16], [8.02, 2.84, 12.15], [9.66, 6.56, 12.1], [7.68, 6.35, 13.34], [9.82, 8.28, 13.77], [8.05, 0.98, 13.94], [9.85, 2.6, 14.2], [8.03, 4.24, 14.4], [9.73, 6.02, 14.83], [8.03, 7.88, 15.36], [9.84, 0.57, 15.72], [8.05, 2.29, 16.02], [9.83, 3.98, 16.31], [8.09, 5.7, 16.68], [9.84, 7.49, 16.99], [8.05, 0.18, 17.42], [9.84, 1.94, 17.79], [8.05, 3.67, 18.12], [9.86, 5.4, 18.41], [8.06, 7.15, 18.74], [9.84, 8.9, 19.1], [8.05, 1.58, 19.5], [9.84, 3.37, 19.87], [8.05, 5.11, 20.2], [9.84, 6.78, 20.5], [8.05, 8.51, 20.82], [9.84, 1.2, 21.15], [8.05, 3.08, 21.56], [9.83, 4.81, 22.06], [1.74, 3.77, 12.13]]}, "notes_on_the_results": {"doubts": ["For Ag as an interstitial, or on a site beside an interstitial Cu atom, at the boundary: its highest hop along [001] moves 4 atoms at once, by 8.5 Å in all, in a cell only 9.1 Å wide, so its barrier may depend on that width."]}, "run_times": ["search for forms and paths on the learned potential PET-MAD, 25 runs (107 to 205 atoms): 2 to 5,897 s each on 8 vCPUs (AMD EPYC, Intel Xeon).", "search for forms and paths on the learned potential PET-MAD, 2 runs (203 to 205 atoms): 3,408 to 16,216 s each on 16 vCPUs (AMD EPYC, Intel Xeon).", "force constants on the learned potential PET-MAD, from which DFT's optimiser starts, 34 runs (203 to 205 atoms): 67 to 556 s each on 8 vCPUs (AMD EPYC, AMD EPYC 9755, Intel Xeon).", "r²SCAN relaxations of forms, paths and saddles in the DFT code, 37 runs (203 to 205 atoms): 13 to 285 s each on one H100.", "r²SCAN single point, with a search for lower electronic states, in the DFT code, 22 runs (203 to 205 atoms): 52 to 62 s each on one H100.", "PBEsol stresses of the perfect crystal, for its lattice, in the DFT code (1 atoms): 4 s on 16 vCPUs (AMD EPYC).", "PBEsol single point, with a search for lower electronic states, in the DFT code, 9 runs (203 to 205 atoms): 30 to 40 s each on one H100.", "RPBE stresses of the perfect crystal, for its lattice, in the DFT code (1 atoms): 5 s on 16 vCPUs (AMD EPYC).", "RPBE single point, with a search for lower electronic states, in the DFT code, 9 runs (203 to 205 atoms): 33 to 42 s each on one H100.", "r²SCAN single point, with a search for lower electronic states, in the DFT code, 6 runs (107 to 204 atoms): 30 to 47 s each on one H200.", "PBEsol single point, with a search for lower electronic states, in the DFT code (204 atoms): 31 s on one H200.", "RPBE single point, with a search for lower electronic states, in the DFT code (204 atoms): 33 s on one H200.", "r²SCAN relaxations of forms, paths and saddles in the DFT code, 5 runs (107 to 108 atoms): 112 to 217 s each on 8 vCPUs (AMD EPYC).", "PBEsol single point, with a search for lower electronic states, in the DFT code, 4 runs (107 to 108 atoms): 311 to 349 s each on 8 vCPUs (AMD EPYC).", "RPBE single point, with a search for lower electronic states, in the DFT code, 4 runs (107 to 108 atoms): 305 to 349 s each on 8 vCPUs (AMD EPYC).", "r²SCAN single point, with a search for lower electronic states, in the DFT code (108 atoms): 371 s on 16 vCPUs (AMD EPYC)."]}